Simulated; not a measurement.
{"formula": "In(IO3)3", "space_group": "P6_3", "property": "lattice thermal conductivity", "of": {"temperature_K": 600}, "method": {"name": "the phonons' Boltzmann equation with three-phonon, four-phonon and isotope scattering, and wave-like tunnelling between branches, on forces from r²SCAN", "program": "The DFT code, phono3py 4.13 and FourPhonon 1.3, with our own scripts for the force constants", "known_error": "In our test of r²SCAN near 300 K on 7 crystals with such strongly damped phonons, it was typically a factor of 1.4 from the measured value, and mostly too low."}, "notes": ["The conductivity is a mean over directions, for the perfect lattice as it is at 0 K, whether or not that survives to this temperature.", "The force constants were fitted to the forces in 54 randomly displaced supercells, with Born charges found by perturbation theory with r²SCAN.", "The strongest bonds set the cubic forces' share, which says little of a loosely held atom.", "The carriers' medians are weighted by the heat that each mode carries, and that of the free path needn't be the product of the other two. These medians follow whichever modes still carry the heat, so more scattering can raise them.", "Branches are counted from the lowest at each wavevector.", "The phonons' mesh has 225 wavevectors, and a listed mode's share of the heat is that of all its equivalent wavevectors together. The modes nearest Γ also stand for the longer waves that the mesh misses, so their shares, and those of the lowest frequencies, depend on the mesh. The four-phonon rates are sampled at random, so the lifetime and share of a mode that is scattered mostly that way can be far off.", "Tunnelling between branches is in the conductivity, and is left out of the shares of the heat and of the medians.", "An element's sites are numbered in the order in which the structure lists them.", "Wavevectors q are in the reciprocal axes of the conventional cell.", "The values leave out spin–orbit coupling.", "The remaining notes are on the crystal's structure and ground state.", "A real form can lie above another if it is made at high pressure or temperature. DFT can also misrank two forms, as r²SCAN puts rutile above anatase, and hcp Co above bcc.", "The gap in r²SCAN is typically 20 to 30% too narrow, by our tests."], "caution": "Some of these results are doubtful; see the notes after them.", "structure": {"cell": {"a": 9.617, "c": 5.29}, "sites": [["In", "2b", "1/3", "2/3", 0], ["I", "6c", 0.0191, 0.3342, 0.6401], ["O", "6c", 0.0558, 0.2289, 0.8841], ["O", "6c", 0.12, 0.5389, 0.7743], ["O", "6c", 0.1822, 0.714, 0.2415]], "relaxed_in": "r²SCAN", "starting_structure": "a measured one from the Crystallography Open Database"}, "values": {"conductivity_W_per_m_K": 0.71, "conductivity_by_axis_W_per_m_K": {"a": 0.75, "b": 0.75, "c": 0.65}, "isotopically_pure_conductivity_W_per_m_K": 0.71, "conductivity_in_100_nm_grains_W_per_m_K": 0.69, "conductivity_by_axis_within_one_100_nm_grain_W_per_m_K": {"a": 0.73, "b": 0.73, "c": 0.62}, "frequency_below_which_heat_is_carried_in_100_nm_grains_cm-1": {"50%": 30, "90%": 217}, "percent_of_heat_by_the_lowest_three_branches_in_100_nm_grains": 68, "lattice_thermal_diffusivity_mm2_per_s": 0.3, "isochoric_heat_capacity_MJ_per_m3_K": 2.34, "heat_carriers": {"median_free_path_nm": 4.8, "median_speed_km_per_s": 1.5, "median_lifetime_ps": 3.1, "percent_of_heat_capacity_that_carries_half_the_heat": 0.69}, "frequency_below_which_heat_is_carried_cm-1": {"50%": 28, "90%": 201}, "percent_of_heat_by_frequency_cm-1": {"0 to 50": 74, "50 to 100": 11, "100 to 150": 4, "150 to 200": 1, "200 to 250": 3, "250 to 300": 0, "300 to 350": 2, "over 350": 5}, "percent_of_heat_by_branch": {"1": 27, "2": 24, "3": 19, "4": 2, "5": 4, "6": 1, "7 to 78": 22}, "modes_that_carry_the_most_heat": [{"branch": 3, "at": "q = (1/5, 0, 0)", "equivalent_wavevectors": 6, "frequency_cm-1": 27, "speed_km_per_s": 2.9, "lifetime_ps": 5.4, "percent_of_heat": 8.6}, {"branch": 1, "at": "q = (1/5, 0, 1/9)", "equivalent_wavevectors": 12, "frequency_cm-1": 15, "speed_km_per_s": 1.7, "lifetime_ps": 8.8, "percent_of_heat": 8.1}, {"branch": 3, "at": "q = (0, 0, 1/9)", "equivalent_wavevectors": 2, "frequency_cm-1": 20, "speed_km_per_s": 2.8, "lifetime_ps": 11, "percent_of_heat": 5.2}, {"branch": 2, "at": "q = (1/5, 0, 1/9)", "equivalent_wavevectors": 12, "frequency_cm-1": 19, "speed_km_per_s": 1.5, "lifetime_ps": 6.5, "percent_of_heat": 4.8}, {"branch": 2, "at": "q = (1/5, 0, 0)", "equivalent_wavevectors": 6, "frequency_cm-1": 17, "speed_km_per_s": 1.9, "lifetime_ps": 6.3, "percent_of_heat": 4.4}, {"branch": 1, "at": "q = (1/5, 0, 0)", "equivalent_wavevectors": 6, "frequency_cm-1": 13, "speed_km_per_s": 1.4, "lifetime_ps": 6.9, "percent_of_heat": 2.7}, {"branch": 2, "at": "q = (0, 0, 1/9)", "equivalent_wavevectors": 2, "frequency_cm-1": 14, "speed_km_per_s": 1.9, "lifetime_ps": 12, "percent_of_heat": 2.6}, {"branch": 1, "at": "q = (0, 0, 1/9)", "equivalent_wavevectors": 2, "frequency_cm-1": 14, "speed_km_per_s": 2.0, "lifetime_ps": 10, "percent_of_heat": 2.3}], "heat_capacity_weighted_anharmonic_linewidth_percent_of_frequency": 7.6, "that_linewidth_without_four_phonon_scattering_percent": 4.4, "cubic_forces_at_classical_thermal_displacements_percent_of_harmonic": 23, "four_phonon_percent_of_heat_carrying_phonons_scattering": 32, "tunnelling_percent_of_conductivity": 64}, "ground_state": {"method": "r²SCAN", "program": "dft", "energy_above_hull_meV_per_atom": 9, "magnetic_order": "none"}, "notes_on_the_results": {"notes": ["The conductivity would be 19% higher without four-phonon scattering, and unchanged in the relaxation-time approximation.", "Our own correction for the longest sound waves, which phono3py's mesh samples poorly, gives 6% of the conductivity.", "The grains' walls are taken to scatter every phonon. The conductivity in grains includes 0.45 W/(m K) of tunnelling, which was calculated again with the walls' scattering added to the modes' widths. The values by axis within one grain include tunnelling.", "Tunnelling isn't calculated again for the mean values without four-phonon scattering and with one isotope of each element, but is held at 0.45 W/(m K).", "By the fitted force constants, the lowest optical mode at Γ is 46 cm⁻¹, with 49% of its kinetic energy on I, 33% on O (25% on O1) and 18% on In; and the lowest mode of the waves that double the cell, at M, is 22 cm⁻¹, moving the atoms mostly perpendicular to c, with 58% of its kinetic energy on I, 23% on O and 20% on In. Under 40 cm⁻¹ the fit can be off by tens of cm⁻¹, and can hide a weak instability. A mode can be low because its atoms are heavy, so these shares needn't show which atom is held most loosely.", "At 600 K its phonons are strongly damped. Heat then also shifts their frequencies, which is left out, and can change the value by a third or more.", "A separate calculation of its harmonic spectrum, by frozen waves, found no imaginary mode at its own wavevectors.", "The remaining notes are on the crystal's structure and ground state.", "The crystal lies 9 meV per atom above another structure of this formula, a measured one (COD 4503557) in space group R-3."]}, "run_times": {"this_property": ["Drawing of randomly displaced supercells: 2 s on 4 vCPUs (AMD EPYC).", "r²SCAN single point, 58 runs: from 7 s (78 atoms, 3 k-points) to 85 s (130 atoms, 4 k-points) on 16 vCPUs (Intel Xeon), summing to 24 min.", "r²SCAN DFPT permittivity and Born charges with their ground state (26 atoms, 45 k-points, further k-points of its own for the field's response): 21 s on 16 vCPUs (Intel Xeon).", "phono3py and FourPhonon, phonon Boltzmann transport with three-phonon scattering and randomly sampled four-phonon processes, after a fit of force constants to given forces (26 atoms, 225 three-phonon q-points): 4.3 min on 16 vCPUs (Intel Xeon).", "Together these used 7.6 vCPU-hours."]}}